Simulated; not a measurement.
{"film": "amorphous In–Ga–Zn oxide (In:Ga:Zn = 2:1:1)", "defect": "an oxygen vacancy", "method": "Plane-wave PAW DFT in VASP 6.6.1, with the potentials In_d, Ga_d_GW, Zn, O and H, at 450 eV, in a periodic amorphous cell of about 72 metal atoms, made self-consistent at the one k-point (¼, ¼, ¼). Each run begins with a rough one in PBEsol, which in a charged cell gives a BRMIX warning, as it starts from neutral atoms. Every run is a single point at a structure that r²SCAN relaxed in our DFT code, in a cell that a learned potential had quenched. A defect's structure is a minimum from a search about one site. It needn't be the lowest there, nor its charge the stable one. The cell has one defect for about 100 O, and a uniform background cancels any charge. Its O are matched to the perfect film's by the least movement, which also names any vacant site, and a distance from the defect is from the nearest of that site and its H. r²SCAN and LAK are meta-GGAs, and HSE06 is a screened hybrid. A quadrupole coupling, as NMR sees it, is C_Q = eQV_zz/h, where V_zz is the largest principal value in size of the electric field gradient at the nucleus, with the atoms at rest and no spin. η is that tensor's asymmetry, from 0 to 1, and near 1 the sign of C_Q means little. Q is 2.85783 for ²H, −25.58 for ¹⁷O, 772 for ¹¹⁵In, 107 for ⁷¹Ga and 122 for ⁶⁷Zn, in mb (Pyykkö, Mol. Phys. 116, 1328, 2018), the last good to 8%. The cores are frozen, so their polarisation is left out. The atoms described are any H, any hydroxyl's O, the nearest metal to any H on metal and, where electrons are trapped, the nearby metal or pair of metals whose spheres gain most s electrons in r²SCAN. Beside an H, those must also match the metals that hold the electrons in our DFT code. If that leaves no O or no metal, the most changed one is added, which is that within 4 Å whose 1s level the defect moves most, up or down. In, Ga and Zn count as bonded to O within 2.65, 2.35 and 2.5 Å, and to H within 2.45, 2.2 and 2.25, and H to O within 1.3.", "film's_making": "The film is modelled by 8 cubic, periodic and stoichiometric cells of 171 atoms, with no surface and no hydrogen of their own. A learned potential cooled each from a melt, at 10 K/ps from 1,900 to 700 K, at no pressure. r²SCAN relaxed the cells to zero pressure, though a cube keeps a shear stress of about 1 GPa, and aged them: it put a vacancy (neutral, and +2) or a proton at each O, or a hydride beside each metal atom, relaxed, undid that and relaxed again, and kept any form that was over 0.04 eV lower with no O–O or metal–metal bond. A wider search can still find lower ones. A sputtered or ALD film isn't made so, and its structure may differ.", "known_errors": "Against PySCF's r²SCAN with all electrons in 11 small molecules, the gradients at In, Ga and Zn were on average 10 to 12% too small with the usual potentials, and 2 to 4% with semicore ones, which free the next s and p shells. With either they were about 4% too small at O, and 3% too large at H. In four cells of amorphous InGaZnO₄, semicore potentials raised In's by 10%, Ga's by 9% and Zn's by 4%. No value here is corrected for that. In five defects' cells with the usual potentials, a cutoff of 600 eV or four k-points moved an element's in r²SCAN by under 1% on average. No larger cell was tried, and no second code has repeated a film.", "lab_check": "Against seven measured couplings of Zn, Ga and O in crystalline oxides and hydroxides, r²SCAN's median miss was 20%, which misses our bar of 15%, LAK's 20% and HSE06's 18%. r²SCAN's were 20 to 26% too small at three Ga, 43% at the one Zn, and up to 17% too large at three O. With semicore potentials, which we tried afterwards, its median miss was 18%. We found none at In or H, or in a film.", "series": "Quadrupole couplings: oxygen vacancies in amorphous In–Ga–Zn oxide (In:Ga:Zn = 2:1:1)", "cell": {"name": "cell 4, site 79", "atoms_with_no_defect": "In36 Ga18 Zn18 O99", "side_Å": 13.0, "film's_density_g/cm³": 6.1}, "charge": "+2", "metals_about_the_vacant_site_in_the_perfect_film": "In2Ga", "atoms_within_4_Å_of_the_defect_or_described_below,_by_their_numbers_in_this_cell,_xyz_in_Å": "the vacant site: 0.00 0.00 0.00; O 142: -0.24 0.71 -2.09; In 12: -0.43 -1.48 1.60; Ga 42: 1.20 -0.34 -2.34; Zn 61: 2.49 0.45 0.80; O 146: 1.02 1.94 1.52; In 29: -1.06 2.23 1.04; O 95: -2.07 -1.72 0.33; O 99: 2.58 -0.30 -1.05; O 156: 1.70 -1.37 1.76; Zn 56: -2.77 0.10 -1.11; O 90: -0.59 0.22 2.94; O 127: -2.73 1.34 0.39; O 98: 1.20 -2.10 -2.69; Ga 52: 0.79 1.44 3.29; Zn 54: -2.13 -2.78 -1.28; O 81: -2.43 -1.31 -2.51; O 155: -0.61 3.71 -0.35; In 26: -1.09 2.91 -2.24; O 114: 3.19 2.23 -0.06; O 129: -2.70 1.61 -2.47", "nuclei": [{"nucleus": "¹⁷O of atom 95", "is": "the most changed O within 4 Å", "neighbours_(and_how_many_O_each_metal_has)": "Zn at 1.93 Å (4 O), In at 2.09 Å (4 O), In at 2.29 Å (5 O), Zn at 2.42 Å (5 O)", "from_the_defect_Å": 2.71, "in_the_perfect_film": "Zn at 1.88 Å (4 O), In at 2.15 Å (5 O), In at 2.19 Å (5 O)", "moved_from_there_Å": 0.27, "in_the_perfect_film_in_r²SCAN": {"C_Q_MHz": 4.82, "η": 0.47}, "C_Q_MHz": {"r²SCAN": -5.42, "LAK": -5.17, "HSE06": -5.69}, "η": {"r²SCAN": 0.76, "LAK": 0.78, "HSE06": 0.73}}, {"nucleus": "¹¹⁵In of atom 12", "is": "the most changed metal within 4 Å", "neighbours": "O at 2.04, 2.09, 2.14 and 2.17 Å; nearest metal Zn at 3.25 Å", "from_the_defect_Å": 2.22, "in_the_perfect_film": "O at 2.08, 2.10, 2.19, 2.22 and 2.24 Å; nearest metal Zn at 3.31 Å", "moved_from_there_Å": 0.15, "in_the_perfect_film_in_r²SCAN": {"C_Q_MHz": 356, "η": 0.68}, "C_Q_MHz": {"r²SCAN": 239, "LAK": 235, "HSE06": 252}, "η": {"r²SCAN": 0.72, "LAK": 0.7, "HSE06": 0.75}}], "other_atoms_within_4_Å": {"columns": "the atom (and its neighbours), its distance from the defect in Å, C_Q in MHz in the perfect film in r²SCAN, the same here in r²SCAN, LAK and HSE06, and η here in r²SCAN", "rows": ["O 142 (In2Ga, was In3Ga) 2.22 -3.40 -4.11 -3.86 -4.29 0.65", "Ga 42 (4 O) 2.65 21.0 -27.6 -27.8 -29.1 0.88", "Zn 61 (5 O) 2.65 4.9 7.1 7.3 7.2 0.32", "O 146 (InGaZn2) 2.67 -0.92 -1.65 -1.49 -1.78 0.48", "In 29 (4 O, was 6 O) 2.68 -210 265 261 281 0.70", "O 99 (InGa2Zn) 2.80 -2.95 2.99 2.79 3.10 0.71", "O 156 (In2Zn2) 2.80 1.29 -2.65 -2.59 -2.79 0.42", "Zn 56 (5 O, was 4 O) 2.99 24.5 22.3 22.9 22.9 0.80", "O 90 (InGaZn, was In2GaZn) 3.01 3.88 3.93 -3.81 -4.06 0.99", "O 127 (In2Zn) 3.07 -5.38 -5.84 -5.49 -6.18 0.95", "O 98 (GaZn2, was InGaZn2) 3.62 -4.23 -3.79 -3.62 -3.94 0.28", "Ga 52 (4 O) 3.68 -19.1 -20.3 -20.3 -21.0 0.41", "Zn 54 (4 O) 3.72 -24.2 19.2 19.6 19.7 0.85", "O 81 (InZn3, was InZn4) 3.73 1.74 1.84 1.66 1.97 0.16", "O 155 (In2Ga) 3.78 5.89 6.06 5.54 6.36 0.41", "In 26 (5 O) 3.83 -285 -293 -291 -310 0.39", "O 114 (In2Zn2) 3.89 -3.71 -3.59 -3.38 -3.76 0.90", "O 129 (In2GaZn) 4.00 3.13 2.98 2.76 3.07 0.47"]}, "run_times": ["r²SCAN ground state, with core levels and field gradients, in VASP, 2 runs (170 to 171 atoms): 682 to 772 s each on 16 vCPUs (AMD EPYC).", "LAK ground state, with core levels and field gradients, in VASP (170 atoms): 1,034 s on 16 vCPUs (Intel Xeon).", "HSE06 ground state, with core levels and field gradients, in VASP (170 atoms): 2,689 s on 16 vCPUs (AMD EPYC)."]}